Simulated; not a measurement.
{"formula": "BaZnMn2F8", "space_group": "P2/m", "property": "electric field gradients and quadrupole couplings", "method": {"name": "r²SCAN+U (U = 1.7 eV on Mn)", "program": "dft", "known_error": "In our tests on 74 crystals, none a known magnet or with a U, 83 quadrupole couplings lay typically 10% from the measured ones, but small ones can be far off, and in four salts with nearly degenerate d orbitals Fe's Mössbauer splittings were mostly 1.6 to 3 times too large."}, "notes": ["The gradients are for atoms at rest. Vzz is the tensor's principal value of largest size. A coupling is the size of eQVzz/h, for the isotope's tabulated quadrupole moment Q (Stone, IAEA, INDC(NDS)-0833, 2021). A site's number counts its element's sites in the structure's order.", "The gradients are those of the magnetic state, whose order, uneven filling of the orbitals or slight distortion can give a site a gradient or an asymmetry that the structure's symmetry forbids. Where it makes a site's atoms differ, the largest is given. An NQR line leaves out the hyperfine field of that order, which would split it.", "The remaining notes are on the crystal's structure and ground state.", "In our tests on five chlorides and bromides, the gap in r²SCAN with a U was up to 1.5 eV too narrow. We have tested no fluoride, whose gap may be several eV too narrow.", "r²SCAN+U can choose the wrong magnetic order, or give one to a crystal that really has none."], "structure": {"cell": {"a": 4.843, "b": 7.019, "c": 5.118, "beta": 92.03}, "sites": [["Ba", "1a", 0, 0, 0], ["Zn", "1b", 0, 0.5, 0], ["Mn", "2l", 0.5, 0.2702, 0.5], ["F", "2m", 0.4235, 0, 0.722], ["F", "2n", 0.3256, 0.5, 0.7278], ["F", "4o", 0.1665, 0.2987, 0.238]], "relaxed_in": "r²SCAN+U (U = 1.7 eV on Mn)", "starting_structure": "a calculated one from the Alexandria database"}, "values": {"sites": {"Ba": {"Vzz_1e21_V_per_m2": 13.3, "asymmetry": 0.58, "isotope": "137Ba", "quadrupole_coupling_size_MHz": 75.7, "highest_NQR_line_MHz": 39.9}, "Zn": {"Vzz_1e21_V_per_m2": 3.39, "asymmetry": 0.58, "isotope": "67Zn", "quadrupole_coupling_size_MHz": 10.0, "highest_NQR_line_MHz": 2.84}, "Mn": {"Vzz_1e21_V_per_m2": 4.82, "asymmetry": 0.72, "Vzz_axis": "at 81° to its shortest bond (to F)", "isotope": "55Mn", "quadrupole_coupling_size_MHz": 38.5, "highest_NQR_line_MHz": 10.7}, "F1": {"Vzz_1e21_V_per_m2": 5.09, "asymmetry": 0.39}, "F2": {"Vzz_1e21_V_per_m2": -7.79, "asymmetry": 0.48}, "F3": {"Vzz_1e21_V_per_m2": 7.89, "asymmetry": 0.32}}}, "ground_state": {"method": "r²SCAN+U", "program": "dft", "energy_above_hull_meV_per_atom": 101, "magnetic_order": "antiferromagnetic"}, "notes_on_the_results": {"notes": ["By Löwdin's projections, Mn's d orbitals hold 5.17 electrons, and dxy + dx²−y² − (dxz + dyz)/2 − dz² is +0.03, with z along the axis of Vzz. These counts move charge from anions to cations, so they compare only between sites with like neighbours, and to about 0.03 electron. A positive imbalance makes Vzz more positive, but uneven p orbitals, which aren't counted, often outweigh it."]}, "run_times": {"this_property": ["r²SCAN+U single point with electric field gradients (12 atoms, 240 k-points, spin-polarised): 31 s on 16 vCPUs (AMD EPYC).", "r²SCAN+U single point (12 atoms, 240 k-points, spin-polarised): 35 s on 16 vCPUs (AMD EPYC).", "Together these used 18 vCPU-minutes."]}}